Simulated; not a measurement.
{"formula": "LiH", "space_group": "Fm-3m", "property": "relaxed structure and ground state", "method": {"name": "BEEF-vdW", "program": "VASP 6.6.1", "in_general": "The crystal is relaxed with density functional theory in VASP, a plane-wave PAW code, using BEEF-vdW, a nonlocal van der Waals functional that was trained on molecules, solids and surfaces, with spin. DFT starts from a learned potential's guess (PET-MAD or PET-OMat) where that lies near the starting structure, and from the starting structure too where the guess goes far. A few collinear magnetic orders are tried wherever a moment survives, and the relaxation keeps the starting symmetry unless such an order lowers it. All this is at 0 K, for perfectly ordered crystals, without zero-point energy, spin–orbit coupling or a Hubbard U. VASP gives the energies, forces and stresses, and our own optimiser moves the atoms and the cell, with the stress corrected for the finite cutoff."}, "structure": {"cell": {"a": 4.021}, "sites": [["Li", "4a", 0, 0, 0], ["H", "4b", 0.5, 0.5, 0.5]], "relaxed_in": "BEEF-vdW", "starting_structure": "a measured one, of the deuterated compound, from the Crystallography Open Database", "before_relaxation": {"space_group": "Fm-3m", "cell": {"a": 4.074}, "sites": [["Li", "4a", 0, 0, 0], ["H", "4b", 0.5, 0.5, 0.5]]}}, "values": {"volume_Å3_per_atom": 8.13, "density_g_per_cm3": 0.81, "formation_energy_eV_per_atom": -0.426, "band_gap_eV": 3.47, "least_direct_gap_eV": 3.47, "magnetic_order": "none"}, "measured": ["Measured at an unlisted temperature: a = 4.074 Å (Wu et al., Acta Crystallographica B, 2007; COD 2102764). That crystal had deuterium in place of hydrogen. The relaxed volume is 3.9% smaller."], "notes_on_the_results": {"notes": ["Relaxed LiH: space group Fm-3m, 2 atoms in the primitive cell, 8.13 Å³ per atom, 0.81 g/cm³", "Neighbours: Li has 6 H at 2.01 Å [LiH₆ octahedron]. H has 6 Li at 2.01 Å. The shortest Li–Li distance is 2.84 Å.", "Formation energy: −0.426 eV per atom, from bcc Li (space group Im-3m) and H₂ molecules.", "Magnetism: no moments survive from a start with parallel spins.", "Band gap (BEEF-vdW): 3.47 eV, direct, at X."]}, "run_times": {"this_calculation": ["VASP, BEEF-vdW single point, 2 runs (2 atoms): 8 s (7×7×7 k-mesh, spin-polarised, light settings) and 8 s (11×11×11 k-mesh) on 16 vCPUs (AMD EPYC).", "The learned potential PET-OMat, finite-difference Hessian to precondition DFT's relaxation (2 atoms): 8 s on 4 vCPUs (AMD EPYC).", "VASP, BEEF-vdW relaxation (2 atoms, 7×7×7 k-mesh, 3 steps): 16 s on 16 vCPUs (AMD EPYC).", "VASP, BEEF-vdW single point with band energies (2 atoms, 8×8×8 k-mesh, bands at 145 k-points): 13 s on 16 vCPUs (AMD EPYC).", "Together these used 13 vCPU-minutes."]}}